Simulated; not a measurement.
{"material": "amorphous SiO₂/largely crystalline HfO₂ with an oxide layer of 50% Ce and 50% Mg", "family": "dipole layers between amorphous silica and largely crystalline hafnia", "design": {"dopant": "Ce", "codopant": "Mg", "share": 50}, "added_cations_1e14_per_cm2": {"Ce": 3.63, "Mg": 3.63}, "method": "Learned potentials made this structure. NEP89 quenched the two films, and PET-MAD relaxed them, and then, with every mass set to 25 u, melted the middle of the stack at 5000 K, held it at 3200 K for 4.5 ps, cooled it to 1400 K in 9 ps and then to 100 K, and relaxed it. r²SCAN at 500 eV (PAW, Γ point, dipole correction) then relaxed it for up to 12 steps, towards 0.12 eV/Å. Atoms tagged 0 stayed where the potentials put them, and those tagged 2 moved as one body. The undoped stacks' and crystalline oxides' values were calculated beforehand in the DFT code, with the same PAW files. A threshold shift is the vacuum step of a blank, which is the same stack with a layer of HfO₂, less this stack's.", "check_against_measurements": "This method missed its check: for six elements, differences between mean shifts were 0.32 V off, where 0.25 was allowed and predicting no change gives 0.44. That supports a large change's direction, and not its size. The other quantities are unchecked. No measured shift was compared for Ce.", "limits": "There is no silicon channel, gate metal or fixed charge, and the layer was put at the interface by hand. The potentials have no explicit long-range electrostatics. PET-MAD's energies favour large dipoles more than r²SCAN's do, so it probably exaggerates differences between layers. The slab's free faces can set its gap. The melt's height is fixed by an assumed volume for each oxide, which the added thickness mostly repeats.", "note": "This is one small glass. Its step scatters from glass to glass by 0.6 to 1.2 V, depending on the layer, so only the mean of many is a prediction. A state's shares are as the DFT code divides it among the atoms, and another division would give other shares.", "zero_of_the_shifts": "The blank only adds HfO₂ to HfO₂, which should shift nothing, yet its vacuum step lies 0.26 ± 0.05 V from that of the stack with no layer, for an unknown cause. So the zero of these shifts is unsure by about that much, and those from the blank were mostly more negative than the measured ones.", "threshold_shift_of_all_cells_V": {"mean": -0.422, "standard_error": 0.064, "cells": 125, "mean_from_the_stack_with_no_layer": -0.147}, "r2SCAN": {"vacuum_step_hafnia_less_silica_eV": -0.876, "slab_gap_eV": 1.391, "highest_filled_state_shares": {"Si": 0.0, "O": 0.95, "Hf": 0.04, "Ce": 0.0, "Mg": 0.0}, "lowest_empty_state_shares": {"Si": 0.0, "O": 0.04, "Hf": 0.0, "Ce": 0.96, "Mg": 0.0}, "threshold_shift_V": -0.603, "largest_force_left_eV_per_angstrom": 0.144, "dopants": {"Ce": {"effective_coordination_number": 5.0, "oxygen_bond_angstrom": 2.232, "share_of_its_oxygens_on_Si": 0.44, "share_of_its_oxygens_on_Hf": 0.44}, "Mg": {"effective_coordination_number": 4.27, "oxygen_bond_angstrom": 2.042, "share_of_its_oxygens_on_Si": 0.59, "share_of_its_oxygens_on_Hf": 0.41}}, "Si_O_Si_bridges": 41, "oxygens_on_one_Si": 14, "O_O_bonds": 0}, "structure_from_the_learned_potentials": {"cell_angstrom": [10.5, 10.5, 28.0], "elements": "Si O Si O O O O O O Si O O Si O O O Si O O O Si O O O Si O O O O O Si O Si Si Si Si Si Si O O O O O Si Si O O O Si O O Si O Si Si O O Si O Si O O O O Si O O O O O Si O O Hf O O O O O O O O Hf Hf O Hf O O Hf O O O O O O O O O Hf Hf Hf Hf Hf Hf Hf O Hf O O O O O Hf Hf Hf Hf O O O Hf O O O Hf O O O Hf O O O O O Hf Hf O O O O Hf O Hf O O O O O O O O O Ce Ce O O Mg O O Mg Mg Ce Mg O Ce", "tags": "00101001100001000111111100000101000011100011011011010110011001000110111021122122111211212121211222121211122111121121221122221122221212211212122111111111111111111111", "positions_angstrom": [[4.132, 8.754, 5.721], [2.688, 8.373, 5.019], [9.257, 9.678, 11.892], [7.721, 10.191, 6.082], [7.948, 8.715, 11.972], [3.812, 10.216, 6.329], [1.936, 1.716, 5.84], [4.321, 2.782, 10.056], [0.022, 8.977, 11.045], [5.612, 3.394, 6.433], [0.353, 2.418, 7.929], [10.269, 0.332, 6.436], [8.254, 7.881, 8.257], [9.601, 2.81, 10.109], [8.756, 3.938, 7.692], [3.432, 5.638, 8.139], [9.342, 2.672, 8.523], [1.79, 2.264, 10.262], [0.845, 7.011, 12.69], [6.748, 1.922, 10.185], [3.871, 9.055, 10.501], [6.637, 4.441, 10.298], [5.629, 3.201, 17.008], [1.514, 6.837, 10.044], [0.407, 1.832, 6.391], [3.043, 1.366, 8.109], [9.001, 9.326, 8.239], [4.945, 4.82, 6.01], [0.233, 7.231, 5.341], [9.856, 9.956, 13.343], [9.237, 6.753, 5.779], [3.608, 8.038, 9.287], [8.638, 3.799, 6.065], [2.546, 6.866, 8.764], [3.883, 5.871, 6.584], [1.753, 7.31, 5.867], [1.196, 7.819, 11.378], [7.341, 1.557, 11.667], [3.526, 0.192, 10.359], [9.83, 2.774, 5.564], [2.514, 5.866, 5.689], [5.71, 3.415, 8.037], [8.59, 0.551, 11.326], [4.494, 8.855, 15.305], [7.04, 8.724, 5.863], [6.839, 4.465, 15.255], [3.459, 1.496, 13.048], [8.46, 1.379, 8.045], [5.863, 3.187, 9.646], [0.673, 1.786, 12.395], [4.424, 7.41, 6.609], [6.827, 7.893, 11.122], [5.634, 8.903, 5.059], [5.429, 3.62, 15.378], [0.468, 2.811, 11.147], [9.16, 6.843, 7.402], [8.917, 5.226, 5.352], [3.191, 1.698, 9.677], [7.714, 7.459, 9.746], [3.354, 1.25, 6.54], [6.888, 8.104, 7.385], [6.578, 6.596, 12.018], [7.098, 3.296, 5.768], [4.581, 2.198, 6.029], [8.854, 0.055, 7.195], [0.208, 4.29, 11.713], [6.12, 0.875, 12.503], [1.863, 7.658, 7.486], [5.436, 8.784, 10.9], [5.48, 2.165, 14.653], [4.91, 1.054, 13.602], [8.114, 7.74, 5.116], [9.318, 1.366, 22.926], [7.138, 1.5, 17.428], [8.205, 4.881, 19.332], [6.509, 1.364, 22.977], [9.319, 4.868, 22.924], [5.529, 8.369, 19.044], [1.579, 3.115, 21.165], [4.075, 8.364, 22.928], [2.973, 1.39, 19.318], [0.448, 3.196, 17.321], [1.481, 8.402, 17.046], [0.114, 10.113, 22.553], [4.144, 4.427, 14.958], [4.298, 3.025, 18.8], [4.069, 1.371, 22.922], [0.208, 8.251, 15.454], [7.947, 1.365, 21.454], [5.418, 1.188, 18.526], [4.11, 6.614, 20.968], [10.142, 3.858, 14.56], [9.325, 8.366, 22.927], [5.692, 6.507, 17.262], [2.931, 3.104, 17.352], [4.066, 4.868, 22.928], [6.508, 4.864, 22.978], [4.104, 3.122, 20.968], [6.953, 4.904, 17.658], [5.364, 6.615, 22.553], [6.913, 8.184, 17.489], [2.698, 4.866, 21.452], [9.627, 3.163, 18.881], [9.63, 6.642, 18.843], [4.316, 6.618, 18.858], [6.83, 3.115, 21.164], [0.116, 6.615, 22.549], [1.76, 5.232, 15.326], [5.2, 9.314, 16.74], [8.173, 1.423, 19.237], [0.128, 10.281, 17.073], [9.356, 3.114, 20.97], [1.67, 4.863, 17.666], [1.602, 1.408, 17.583], [7.946, 4.865, 21.453], [4.196, 9.952, 18.777], [9.358, 10.114, 20.969], [1.26, 4.866, 22.975], [2.938, 8.391, 15.515], [9.537, 10.093, 18.861], [1.259, 1.364, 22.981], [6.516, 8.366, 22.979], [6.833, 10.114, 21.161], [5.359, 3.115, 22.551], [8.226, 6.52, 17.36], [2.655, 10.122, 17.484], [6.834, 6.616, 21.167], [5.366, 10.113, 22.552], [1.583, 10.116, 21.165], [4.109, 10.112, 20.97], [0.198, 1.344, 19.091], [9.359, 6.616, 20.967], [0.413, 6.452, 17.197], [2.702, 8.366, 21.453], [2.695, 1.366, 21.454], [5.48, 4.748, 19.054], [2.961, 4.839, 19.309], [1.585, 6.617, 21.159], [2.975, 6.527, 17.336], [0.11, 3.114, 22.554], [7.942, 10.073, 17.477], [7.951, 8.365, 21.454], [1.266, 8.364, 22.976], [3.005, 8.294, 19.322], [8.576, 5.863, 13.487], [0.252, 4.902, 19.181], [7.668, 8.319, 15.428], [8.204, 3.233, 17.4], [8.008, 1.339, 15.537], [2.602, 8.789, 11.588], [1.561, 1.477, 15.479], [9.113, 9.897, 15.34], [8.318, 4.908, 11.621], [4.726, 10.1, 14.29], [8.222, 8.312, 19.272], [2.101, 0.413, 12.2], [5.085, 7.466, 14.681], [7.856, 2.867, 12.54], [6.864, 6.863, 14.109], [8.297, 3.114, 14.616], [1.614, 3.072, 14.351], [3.603, 6.273, 15.404], [0.238, 8.417, 18.818], [10.471, 6.198, 14.639]]}, "structure_after_r2SCAN": {"cell_angstrom": [10.5, 10.5, 28.0], "elements": "Si O Si O O O O O O Si O O Si O O O Si O O O Si O O O Si O O O O O Si O Si Si Si Si Si Si O O O O O Si Si O O O Si O O Si O Si Si O O Si O Si O O O O Si O O O O O Si O O Hf O O O O O O O O Hf Hf O Hf O O Hf O O O O O O O O O Hf Hf Hf Hf Hf Hf Hf O Hf O O O O O Hf Hf Hf Hf O O O Hf O O O Hf O O O Hf O O O O O Hf Hf O O O O Hf O Hf O O O O O O O O O Ce Ce O O Mg O O Mg Mg Ce Mg O Ce", "tags": "00101001100001000111111100000101000011100011011011010110011001000110111021122122111211212121211222121211122111121121221122221122221212211212122111111111111111111111", "positions_angstrom": [[4.132, 8.754, 5.721], [2.688, 8.373, 5.019], [9.311, 9.462, 11.694], [7.721, 10.191, 6.082], [7.974, 8.568, 12.033], [3.812, 10.216, 6.329], [1.936, 1.716, 5.84], [4.324, 2.659, 10.089], [-0.096, 8.667, 10.745], [5.612, 3.394, 6.433], [0.353, 2.418, 7.929], [10.269, 0.332, 6.436], [8.254, 7.881, 8.257], [9.605, 2.776, 10.114], [8.756, 3.938, 7.692], [3.432, 5.638, 8.139], [9.342, 2.672, 8.523], [1.79, 2.261, 10.227], [0.746, 6.866, 12.548], [6.751, 1.754, 10.033], [3.837, 8.994, 10.534], [6.602, 4.259, 10.311], [5.698, 2.632, 16.755], [1.51, 6.668, 9.988], [0.407, 1.832, 6.391], [3.043, 1.366, 8.109], [9.001, 9.326, 8.239], [4.945, 4.82, 6.01], [0.233, 7.231, 5.341], [10.202, 9.74, 13.017], [9.237, 6.753, 5.779], [3.596, 7.996, 9.304], [8.638, 3.799, 6.065], [2.546, 6.866, 8.764], [3.883, 5.871, 6.584], [1.753, 7.31, 5.867], [1.148, 7.675, 11.252], [7.321, 1.303, 11.494], [3.61, 0.082, 10.25], [9.83, 2.774, 5.564], [2.514, 5.866, 5.689], [5.71, 3.415, 8.037], [8.596, 0.318, 11.151], [4.54, 8.32, 14.971], [7.04, 8.724, 5.863], [6.938, 3.816, 15.03], [3.403, 1.057, 12.985], [8.46, 1.379, 8.045], [5.828, 3.035, 9.608], [0.687, 1.698, 12.392], [4.424, 7.41, 6.609], [6.827, 7.796, 11.107], [5.634, 8.903, 5.059], [5.524, 3.003, 15.122], [0.511, 2.724, 11.153], [9.16, 6.843, 7.402], [8.917, 5.226, 5.352], [3.174, 1.583, 9.706], [7.717, 7.458, 9.727], [3.354, 1.25, 6.54], [6.888, 8.104, 7.385], [6.66, 6.416, 11.879], [7.098, 3.296, 5.768], [4.581, 2.198, 6.029], [8.854, 0.055, 7.195], [0.207, 4.2, 11.741], [6.076, 0.583, 12.252], [1.863, 7.658, 7.486], [5.406, 8.634, 10.954], [5.502, 1.479, 14.57], [4.882, 0.557, 13.375], [8.114, 7.74, 5.116], [9.405, 0.742, 22.557], [7.209, 0.895, 17.095], [8.31, 4.281, 18.962], [6.596, 0.74, 22.607], [9.406, 4.244, 22.554], [5.608, 7.779, 18.681], [1.666, 2.491, 20.795], [4.161, 7.741, 22.558], [3.043, 0.808, 18.926], [0.56, 2.58, 16.934], [1.632, 7.769, 16.783], [0.2, 9.489, 22.183], [4.27, 3.834, 14.639], [4.352, 2.436, 18.433], [4.156, 0.747, 22.553], [0.269, 7.745, 15.224], [8.034, 0.742, 21.084], [5.502, 0.584, 18.196], [4.197, 5.99, 20.598], [10.242, 3.487, 14.461], [9.412, 7.743, 22.557], [5.789, 5.921, 16.905], [3.008, 2.482, 16.887], [4.153, 4.245, 22.558], [6.595, 4.24, 22.608], [4.191, 2.498, 20.598], [7.045, 4.312, 17.316], [5.45, 5.991, 22.184], [7.015, 7.6, 17.133], [2.785, 4.242, 21.082], [9.723, 2.552, 18.523], [9.706, 6.034, 18.482], [4.438, 6.023, 18.508], [6.916, 2.492, 20.794], [0.203, 5.991, 22.179], [1.934, 4.737, 14.969], [5.268, 8.777, 16.391], [8.262, 0.817, 18.879], [0.188, 9.758, 16.775], [9.442, 2.49, 20.6], [1.756, 4.27, 17.341], [1.661, 0.771, 17.232], [8.033, 4.242, 21.083], [4.293, 9.362, 18.417], [9.445, 9.49, 20.6], [1.347, 4.242, 22.605], [2.994, 7.831, 15.179], [9.608, 9.498, 18.525], [1.346, 0.74, 22.611], [6.602, 7.743, 22.609], [6.92, 9.49, 20.791], [5.446, 2.492, 22.181], [8.323, 5.927, 16.984], [2.738, 9.523, 17.134], [6.921, 5.993, 20.797], [5.453, 9.49, 22.182], [1.669, 9.492, 20.795], [4.196, 9.488, 20.6], [0.299, 0.758, 18.764], [9.446, 5.993, 20.597], [0.518, 5.844, 16.855], [2.788, 7.743, 21.084], [2.782, 0.742, 21.084], [5.566, 4.169, 18.722], [3.049, 4.183, 18.927], [1.672, 5.993, 20.789], [3.072, 5.932, 17.002], [0.196, 2.49, 22.184], [8.029, 9.493, 17.139], [8.038, 7.742, 21.085], [1.353, 7.74, 22.606], [3.071, 7.683, 18.921], [8.553, 5.447, 13.38], [0.346, 4.284, 18.82], [7.755, 7.834, 15.147], [8.293, 2.618, 17.06], [8.146, 0.768, 15.206], [2.499, 8.682, 11.551], [1.537, 0.732, 15.011], [9.258, 9.384, 15.048], [8.322, 4.658, 11.491], [4.741, 9.525, 13.898], [8.302, 7.697, 18.901], [1.655, -0.034, 12.95], [5.157, 6.937, 14.389], [7.868, 2.566, 12.396], [6.957, 6.567, 13.85], [8.466, 2.616, 14.414], [1.813, 2.633, 14.32], [3.754, 5.701, 15.085], [0.306, 7.818, 18.461], [10.546, 5.682, 14.344]]}, "run_times": ["melt and quench of 2 cells with the learned potential PET-MAD, 64 runs (164 atoms): 2,116 to 5,305 s each on 4 vCPUs (AMD EPYC, Intel Xeon).", "r²SCAN relaxation, 128 runs (164 atoms): 418 to 20,547 s each on 16 vCPUs (AMD EPYC, Intel Xeon).", "HSE06 single point, 4 runs (164 atoms): 503 to 865 s each on 16 vCPUs (AMD EPYC, Intel Xeon)."]}